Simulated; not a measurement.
{"formula": "CuRh2S4", "space_group": "Fd-3m", "property": "relaxed structure and ground state", "method": {"name": "LDA", "program": "dft", "in_general": "The crystal is relaxed with density functional theory in a plane-wave PAW code, using LDA, the local density approximation, with spin. DFT starts from a learned potential's guess (PET-MAD or PET-OMat) where that lies near the starting structure, and from the starting structure too where the guess goes far. A few collinear magnetic orders are tried wherever a moment survives, and the relaxation keeps the starting symmetry unless such an order lowers it. All this is at 0 K, for perfectly ordered crystals, without zero-point energy, spin–orbit coupling, a Hubbard U or long-range dispersion forces.", "caveats": ["Its PAW files were made for PBE, and in tests two programs' LDA formation energies typically differed by 0.01 eV per atom, and by 0.02 in oxides."]}, "values": {"volume_Å3_per_atom": 15.99, "density_g_per_cm3": 5.9, "formation_energy_eV_per_atom": -0.564, "band_gap_eV": 0.0, "magnetic_order": "none"}, "structure": {"origin_choice": 2, "cell": {"a": 9.639}, "sites": [["Cu", "8a", 0.125, 0.125, 0.125], ["Rh", "16d", 0.5, 0.5, 0.5], ["S", "32e", 0.2584, 0.2584, 0.2584]], "relaxed_in": "LDA", "starting_structure": "a measured one from the Crystallography Open Database", "before_relaxation": {"space_group": "Fd-3m", "origin_choice": 2, "cell": {"a": 9.791}, "sites": [["Cu", "8a", 0.125, 0.125, 0.125], ["Rh", "16d", 0.5, 0.5, 0.5], ["S", "32e", 0.259, 0.259, 0.259]]}}, "measured": ["Measured at an unlisted temperature: a = 9.791 Å (Riedel et al., Journal of Solid State Chemistry, 1981; COD 9012150). The relaxed volume is 4.6% smaller. In the measured cell, the relaxed fractional coordinates put every atom within 0.01 Å of its measured place."], "notes_on_the_results": {"notes": ["Relaxed CuRh₂S₄: space group Fd-3m, 14 atoms in the primitive cell, 15.99 Å³ per atom, 5.90 g/cm³", "Neighbours: Cu has 4 S at 2.23 Å [CuS₄ tetrahedron]. Rh has 6 S at 2.33 Å [RhS₆ octahedron, angles 86 to 94°]. S has 1 Cu at 2.23 Å and 3 Rh at 2.33 Å. The shortest Rh–Rh distance is 3.41 Å and Cu–Rh 4.00 Å.", "Formation energy: −0.564 eV per atom, from fcc Cu (space group Fm-3m), fcc Rh (space group Fm-3m) and orthorhombic S₈ (space group Fddd).", "Magnetism: no moments. No lower state came from starting with parallel or opposed spins.", "Band gap (LDA): none, so it is a metal. The density of states at the Fermi level, averaged over about 0.1 eV, is 0.68 per eV per atom."]}, "run_times": {"this_calculation": ["LDA single point, 8 runs (14 atoms): from 4 s (5×5×5 k-mesh, light settings) to 19 s (5×5×5 k-mesh, spin-polarised, light settings) on 4 vCPUs (AMD EPYC), summing to 73 s.", "LDA single point, 2 runs (28 atoms, 108 k-points, spin-polarised, light settings): 26 to 31 s each on 16 vCPUs (AMD EPYC).", "LDA relaxation (14 atoms, 6×6×6 k-mesh, 5 steps): 8 s on 4 vCPUs (AMD EPYC).", "LDA single point with band energies (14 atoms, 6×6×6 k-mesh, bands at 45 k-points): 11 s on 4 vCPUs (AMD EPYC).", "Together these used 21 vCPU-minutes."]}}